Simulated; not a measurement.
{"step": "SiFCH3* → SiCH3* + F*", "face": "tetragonal MoSi₂(110)", "about": "Part of a network of reactions for the thermal atomic layer deposition of MoSi2 on itself. The slab was cut from the crystal at rev-vdW-DF2's lattice (a = 3.215, c = 7.867 Å), and is 6.8 Å thick, with its lowest 50% of atoms held and Mo and Si outermost. In rev-vdW-DF2 its surface energy is 8% above that of the lowest face that was tried, (112), at chemical potentials midway between those of the film's equilibria with its two neighbouring solids. In rev-vdW-DF2's tests of this slab with Cl, CO and an adatom, a finer k-mesh than the energies' moved an energy of adsorption by up to 0.005 eV (0.2%), a wider cell (where the site was the same) by 0.007 eV (0.3%), and more held layers by 0.04 eV (2.1%), where the percentages are of those energies' mean size. The film is taken to be this form of the crystal, though it may grow in another, or be amorphous.", "method": "Plane-wave PAW DFT in our DFT code. rev-vdW-DF2 made the structures and vibrations, from starts that learned potentials proposed, and r²SCAN+rVV10, optB88-vdW and RPBE are single points on those structures. optB88-vdW is close kin to rev-vdW-DF2, so their agreement shows little, and RPBE has no dispersion, so it binds large fragments too weakly. A star marks what is adsorbed. Each fragment is alone in its cell on a clean face, where a film that grows is crowded and rough. Energies are electronic, with no zero-point energy unless they say so. The slab is Mo28Si56, with its lowest 42 atoms held, in a cell of 1.25 nm² by 25 Å, with a dipole correction. Its k-mesh is 2×2 shifted for structures and 3×3 for energies, which are extrapolated from a Gaussian smearing of 0.2 eV. Each energy had a search for lower electronic states. rev-vdW-DF2's also tested for a magnet, and the other methods have spin only where it found one. Wavenumbers are with the slab held still, so by the reduced mass the stretch of a bond to one of its atoms is too low, by up to about half where that atom is much the lighter. Reactants and products are each at their lowest found, and apart, from runs that aren't among those timed here. Atoms count as bonded within 1.22 times the sum of their covalent radii plus 0.1 Å, and hollows of different stacking aren't told apart.", "search": "The learned potential PET-MAD began 18 scans and 40 guesses with the bonds half made, and refined the lowest, which it also tried at 24 other places. Another learned potential climbed from 32 copies of the lowest tops. DFT tried 2 of the lowest paths, and a lower one may exist. Moves between sites and conformers are taken to be faster than the step. One calculator jumped between all these structures, which is the likely cause of any warning on its trajectory's energy.", "known_errors": ["Against 15 barriers of small molecules on Ru, Rh, Ir and NiAl, derived from measurements (three are those of functionals that match molecular beams, one of them RPBE), the mean absolute error was 0.41 eV (46% of the mean size) in rev-vdW-DF2, 0.50 (55%) in r²SCAN+rVV10, 0.35 (39%) in optB88-vdW and 0.16 (18%) in RPBE. On average rev-vdW-DF2 put the 7 from the gas 0.56 eV (77%) too low, the 5 splittings on the surface 0.29 eV (31%) too low and the 3 recombinations 0.28 eV (22%) too high. In rev-vdW-DF2, 29 differences between them of over 0.2 eV (0.87 on average) were 58% off, and 86% had the right sign. So rev-vdW-DF2 missed our pass mark (0.2 eV and 25%, with differences under 50% off and 85% right in sign). RPBE met it. Trends between faces are barely tested. No measured case had a halogen, a precursor or a large ligand, or was on Mo or a silicide.", "A random 162 steps were searched again on PET-MAD alone, about three times as hard and from another seed. In rev-vdW-DF2 its top was over 0.1 eV lower (about 14% of a typical barrier) in 24, and that much higher in 11. Only 10 of the lower ones were converged saddles that lead to the products, and those were at most 0.5 eV lower.", "As a test of the program alone, VASP made r²SCAN+rVV10 single points on the same structures for 1099 steps of smaller fragments without spin. Its barriers differed from our DFT code's by a mean 0.004 eV (0.6% of their mean size), and by at most 0.03."], "outcome": "The top is a saddle that was converged on DFT's forces, with a negative curvature along its mode. DFT relaxations from its two sides gave the structures before and after it. Those could stop at 0.05 eV/Å, so either may be a shelf and no true minimum.", "top_above_the_reactants_eV": {"rev-vdW-DF2": 0.5, "r²SCAN+rVV10": 0.45, "optB88-vdW": 0.51, "RPBE": 0.56, "range": "0.11 eV, 22% of their mean size (0.06 eV without RPBE)"}, "reaction_energy_eV": {"rev-vdW-DF2": 0.07, "r²SCAN+rVV10": 0.01, "optB88-vdW": 0.08, "RPBE": 0.06, "range": "0.07 eV, of values near zero (0.07 eV without RPBE)", "signs": "too near zero to tell"}, "rates": {"about": "By transition-state theory, at kT/h over the highest in free energy of the top and the two sides, with no tunnelling, diffusion or count of equivalent paths. Where two fragments meet, a constant is per site, and is to be multiplied by both coverages. The adsorbate's atoms vibrate harmonically on a rigid slab, with imaginary modes and those under 50 cm⁻¹ raised to that, which understates the entropy of what is loosely bound.", "°C": [200, 300, 400], "forward": {"rev-vdW-DF2_zero_point_change_to_the_top_eV": -0.01, "rev-vdW-DF2_prefactor_over_the_top_at_300_°C_per_s": "1.2e+12", "log10_rate_constant_per_s": {"rev-vdW-DF2": [6.9, 7.8, 8.5], "r²SCAN+rVV10": [7.4, 8.3, 8.8], "optB88-vdW": [6.8, 7.8, 8.4], "RPBE": [6.3, 7.3, 8.0], "range": [1.1, 1.0, 0.8], "range_without_RPBE": [0.6, 0.5, 0.4]}}, "backward": {"rev-vdW-DF2_zero_point_change_to_the_top_eV": 0.0, "rev-vdW-DF2_prefactor_over_the_top_at_300_°C_per_s": "1.0e+12", "log10_rate_constant_per_s": {"rev-vdW-DF2": [7.4, 8.2, 8.8], "r²SCAN+rVV10": [7.3, 8.2, 8.7], "optB88-vdW": [7.5, 8.3, 8.8], "RPBE": [6.7, 7.7, 8.3], "range": [0.8, 0.6, 0.5], "range_without_RPBE": [0.2, 0.1, 0.1]}}}, "in_rev-vdW-DF2": {"apart": {"SiFCH3*": "Si to 1 Mo", "SiCH3*": "Si to 2 Mo and 2 Si", "F*": "F to 1 Mo"}, "along_the_path": {"before": {"eV_against_the_top_on_the_structures_mesh": -0.37, "parting_Si5–F6_Å": 1.71, "bonded": "Si to 1 Mo and 2 Si; F to 1 Mo"}, "top": {"eV_against_the_top_on_the_structures_mesh": 0.0, "parting_Si5–F6_Å": 2.31, "bonded": "Si to 2 Mo and 2 Si; F to 1 Mo"}, "after": {"eV_against_the_top_on_the_structures_mesh": -0.2, "parting_Si5–F6_Å": 3.14, "bonded": "Si to 1 Mo and 2 Si; F to 1 Mo"}}, "at_the_top": {"bonds_to_the_slab_Å": {"Si5–Si(s)": [2.25, 2.25], "Si5–Mo(s)": [2.83, 2.95], "F6–Mo(s)": [2.08]}, "own_bonds_Å": {"C1–H2": 1.1, "C1–H3": 1.1, "C1–H4": 1.1, "C1–Si5": 1.87}, "bader_charge_e": -0.62, "bader_charges_e": {"C1": -0.7, "H2": 0.03, "H3": 0.05, "H4": 0.04, "Si5": 0.69, "F6": -0.73}, "work_function_eV": {"clean": 4.45, "with_it": 4.39}, "d_band_centre_of_the_bonded_atoms_when_clean_eV": -0.11, "largest_move_of_a_slab_atom_Å": 0.21, "wavenumbers_cm-1": "174i 76 97 99 115 170 293 317 405 719 744 766 1213 1390 1392 2951 3038 3041", "structure_Å": "C1 0.00 0.00 3.59; H2 0.28 1.02 3.89; H3 0.73 -0.72 3.99; H4 -0.99 -0.25 4.00; Si5 -0.04 -0.12 1.72; F6 -0.49 -2.35 2.11; Si(s) 1.42 -0.30 0.02; Si(s) -1.47 0.26 0.02; Mo(s) -0.47 -2.34 0.03; Mo(s) 0.40 2.18 -0.07"}}, "run_times": ["a search for a fragment's poses with the learned potential PET-MAD (90 atoms): 709 s on 16 vCPUs (AMD EPYC).", "a search for a step's saddles with the learned potential PET-MAD (90 atoms): 981 s on 16 vCPUs (AMD EPYC).", "rev-vdW-DF2 search for a saddle and its ends in our DFT code, with the learned potential PET-MAD choosing the steps (90 atoms): 1,491 s on 16 vCPUs (Intel Xeon).", "rev-vdW-DF2 relaxation of a slab in our DFT code (84 atoms): 23 s on 16 vCPUs (AMD EPYC).", "rev-vdW-DF2 single point on a slab in our DFT code, with a search for lower electronic states, 3 runs (84 to 90 atoms): 23 to 531 s each on 16 vCPUs (AMD EPYC, Intel Xeon).", "r²SCAN+rVV10 single point on a slab in our DFT code, with a search for lower electronic states, 2 runs (84 to 90 atoms): 89 to 363 s each on 16 vCPUs (AMD EPYC, Intel Xeon).", "optB88-vdW single point on a slab in our DFT code, with a search for lower electronic states, 2 runs (84 to 90 atoms): 34 to 56 s each on 16 vCPUs (AMD EPYC, Intel Xeon).", "RPBE single point on a slab in our DFT code, with a search for lower electronic states, 2 runs (84 to 90 atoms): 37 s each on 16 vCPUs (AMD EPYC).", "searches for saddles and their ends with a learned potential, and not DFT (90 atoms): 30 s on one shared H100.", "rev-vdW-DF2 force constants of an adsorbate by finite differences in our DFT code (90 atoms): 678 s on 16 vCPUs (AMD EPYC)."]}